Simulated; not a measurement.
{"formula": "Y3Ni7Zn2", "space_group": "R-3m", "property": "Bader charges", "method": {"name": "r²SCAN, with Bader's analysis of the density", "program": "our DFT code", "known_error": "In our tests on over 100 crystals, our DFT code's and VASP's mean charges of an element differed by 0.01 e in the median, and by about 0.3 e at most, in perchlorates, where our DFT code's match a calculation with all the electrons."}, "notes": ["Sites are numbered by element in the order of the structure's list, and are given only where an element's atoms differ by 0.05 e or more.", "A Bader charge is not an oxidation state: in a salt it's usually smaller, and in an alloy it also counts how the atoms share the space.", "Our own script averages the atoms' charges, and gives any maximum of the density on a bond between two like atoms of a non-metal or metalloid to those atoms.", "Electrons between the atoms, as in an electride, count as an atom's unless the density has a maximum there."], "structure": {"cell": {"a": 5.07, "c": 23.75}, "sites": [["Y", "3a", 0, 0, 0], ["Y", "6c", 0, 0, 0.1397], ["Ni", "3b", 0, 0, 0.5], ["Ni", "18h", 0.1659, 0.8341, 0.4162], ["Zn", "6c", 0, 0, 0.3329]], "relaxed_in": "r²SCAN", "starting_structure": "a calculated one from the Alexandria database"}, "values": {"mean_charges_e": {"Y": 1.58, "Ni": -0.64, "Zn": -0.12}, "charges_of_unlike_sites_e": {"Y1": 1.66, "Y2": 1.54}, "mean_basin_volumes_Å3": {"Y": 14.7, "Ni": 15.0, "Zn": 13.5}}, "ground_state": {"method": "r²SCAN", "program": "our DFT code", "energy_above_hull_meV_per_atom": 6, "magnetic_order": "none"}, "run_times": {"this_property": ["Our DFT code, r²SCAN single point with Bader charges (12 atoms, 500 k-points): 35 s on 4 vCPUs (AMD EPYC)."]}}